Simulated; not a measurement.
{"material": "K₀.₅Na₀.₅Ta₀.₅Nb₀.₅O₃/LaGaO₃ on SrTiO₃(001)", "family": "junctions of perovskite oxides", "design": {"substrate": "SrTiO3", "face": "001", "first": "K0.5Na0.5Ta0.5Nb0.5O3", "second": "LaGaO3"}, "junction": "K₀.₅Na₀.₅Ta₀.₅Nb₀.₅O₃/LaGaO₃ on SrTiO₃(001)", "structure": "perovskite", "substrate": "SrTiO₃", "face": "(001)", "method": {"program": "dft", "version": "0.2.0 for most permittivities and relaxations of superlattices", "settings": "PAW at 520 eV. Each layer is relaxed in r²SCAN as a strained bulk crystal. Its band edges are those of a dielectric-dependent hybrid, which is PBE0 with its share of exact exchange set once to the inverse of the layer's electronic permittivity in r²SCAN. r²SCAN adds the shifts from a finer k-mesh and from spin–orbit coupling. The potentials at the atoms of an r²SCAN superlattice line up the two layers, whose middles are held while the interfaces relax, and the barriers are the mean of its two interfaces'."}, "check_against_measurements": {"summary": "The barrier for holes was compared with five measured junctions (Schafranek et al., 2011; Treske et al., 2015; Baniecki et al., 2017; Kim et al., 2019; Hoffmann et al., 2026), which are too few for a verdict. Two of the five are photoemission values that their authors think 0.3 and 0.4 eV too small, and two more junctions were left out since laboratories disagree. Its mean error was 0.58 eV in a value, more than the measured values' mean size of 0.34 eV, and 0.43 eV in a change between two junctions, which beats predicting no change (0.73 eV) only through one of the five. Two barriers calculated as 1.1 eV were measured as 0.16 and 0.30 eV, and one calculated as −0.54 eV as 0.15 eV. HSE06, which hadn't been chosen beforehand, did better on the same five, with 0.37 eV in a value and 0.16 eV in a change. The barrier for electrons did worse than predicting no change, with a mean error of 1.2 eV on six junctions, whose values were derived from valence offsets and gaps, or from tunnelling fits that their authors call underestimates (Kim et al., 2017 and 2019; Cho et al., 2021). Alloys and the gaps are unchecked.", "properties": {"barrier for holes": {"bar": "missed, with too few cases, an error in a change of 0.43 eV, against a bar of 0.35 and 0.73 for predicting no change, and an error in a value of 0.58 eV, against a bar of 0.17", "least_change_taken_as_resolved": "0.75 eV"}}, "failed": {"barrier for electrons": "an error in a change of 0.83 eV, against a bar of 0.13 and 0.27 for predicting no change"}}, "warnings": "An alloy is one small ordered cell, the interfaces are undoped, and the atoms don't vibrate. Whether a layer could be grown, or would relax its strain, separate or take another structure, is untested. Each bulk layer keeps a centre of inversion, so a ferroelectric is calculated unpolarised. The superlattice's free planes can polarise. In five junctions with a titanate, barring their moves in the plane changed the r²SCAN line-up by up to 0.05 eV. Relaxed in the DFT code's r²SCAN, eleven alloys' lattice constants lay from 0.1% below to 0.8% above the interpolated ones, so an alloy's strains can be out by that much. Two B cations in equal amounts are in rock-salt order, whose gap may be far from a random alloy's. The layers share an AO plane at one interface and a BO₂ plane at the other, and the barriers are the mean of the two. Those planes leave no charge even where the cations' valences differ, so any electron gas is left out.", "definitions": "The barrier for electrons is the second layer's conduction edge less the first's, and that for holes is the first's valence edge less the second's. Of the four methods, the last is the result, and the only one that the check against measurements speaks of. The substrate only sets the lattice in the plane. Strain is positive under tension, against a lattice that in an alloy is interpolated linearly between calculated ones.", "barriers_from_the_first_layer_into_the_second_eV": {"r²SCAN": {"electrons": 2.152, "holes": -0.211}, "HSE06": {"electrons": 2.195, "holes": -0.143}, "dielectric-dependent hybrid": {"electrons": 2.195, "holes": -0.021}, "that hybrid with spin–orbit coupling": {"electrons": 2.279, "holes": -0.027}}, "calculated_alignment": "between straddling and staggered, as one barrier is under 0.1 eV", "layers": [{"material": "K₀.₅Na₀.₅Ta₀.₅Nb₀.₅O₃", "is_an_ordered_model_of_an_alloy": true, "strains_along_the_cell_vectors_in_the_plane_percent": [-0.81, -0.81], "principal_strains_in_the_plane_percent": [-0.81, -0.81], "strain_along_the_growth_percent": 1.42, "mean_bonds_A": {"Ta–O": 1.974, "Nb–O": 1.976}, "mean_B_O_B_angles_degrees": {"in the plane": 167.7, "across the plane": 179.9}, "electronic_permittivity_r2scan": 5.16, "share_of_exact_exchange": 0.194, "orbitals_of_the_edges_r2scan": {"valence": {"O 2p": 0.999}, "conduction": {"O 2p": 0.02, "Ta 5d": 0.418, "Nb 4d": 0.562}}, "gap_eV": {"r²SCAN": 2.417, "HSE06": 3.337, "dielectric-dependent hybrid": 3.602, "that hybrid with spin–orbit coupling": 3.525}, "structure_before_relaxing_A": {"symbols": ["O", "O", "O", "O", "O", "O", "O", "O", "O", "O", "O", "O", "Ta", "Nb", "Nb", "Ta", "K", "Na", "K", "Na"], "cell": [[5.524, 0.0, 0.0], [0.0, 5.524, 0.0], [0.0, 0.0, 7.914434]], "positions": [[1.2429, 1.5191, -0.197855], [4.0049, 1.2429, 0.197855], [1.5191, 4.2811, -0.197855], [4.2811, 4.0049, 0.197855], [0.276209, 0.0, 1.978608], [2.485791, 2.762, 1.978608], [1.5191, 1.2429, 4.155071], [4.2811, 1.5191, 3.759362], [1.2429, 4.0049, 4.155071], [4.0049, 4.2811, 3.759362], [-0.276209, 0.0, 5.935825], [3.038209, 2.762, 5.935825], [0.0, 0.0, 0.0], [2.762, 2.762, 0.0], [0.0, 0.0, 3.957217], [2.762, 2.762, 3.957217], [2.762, 0.0, 1.978608], [0.0, 2.762, 1.978608], [2.762, 0.0, 5.935825], [0.0, 2.762, 5.935825]]}, "structure_after_relaxing_A": {"symbols": ["O", "O", "O", "O", "O", "O", "O", "O", "O", "O", "O", "O", "Ta", "Nb", "Nb", "Ta", "K", "Na", "K", "Na"], "cell": [[5.524, 0.0, 0.0], [0.0, 5.524, 0.0], [-0.000329, 0.001167, 7.987778]], "positions": [[1.217114, 1.545764, 7.986944], [4.00734, 1.246548, 0.000643], [1.516331, 4.278619, 7.987135], [4.306557, 3.979402, 0.000834], [0.000686, 0.000304, 1.99349], [2.760813, 2.762241, 2.00041], [1.515399, 1.245818, 3.994517], [4.306558, 1.545341, 3.992927], [1.217113, 3.979825, 3.994851], [4.008272, 4.279349, 3.993261], [5.522985, 0.000862, 5.994287], [2.762858, 2.762926, 5.987368], [-0.0, 0.0, -0.0], [2.762, 2.762, -0.0], [-0.000165, 0.000583, 3.993889], [2.761835, 2.762583, 3.993889], [2.761806, 0.000174, 1.997016], [0.000623, 2.762361, 1.996955], [2.761865, 0.000992, 5.990762], [-0.000952, 2.762805, 5.990823]]}}, {"material": "LaGaO₃", "is_an_ordered_model_of_an_alloy": false, "strains_along_the_cell_vectors_in_the_plane_percent": [0.27, 0.27], "principal_strains_in_the_plane_percent": [0.27, 0.27], "strain_along_the_growth_percent": -0.28, "mean_bonds_A": {"Ga–O": 1.982}, "mean_B_O_B_angles_degrees": {"in the plane": 160.0, "across the plane": 157.4}, "electronic_permittivity_r2scan": 4.63, "share_of_exact_exchange": 0.216, "orbitals_of_the_edges_r2scan": {"valence": {"O 2p": 0.932, "La 5p": 0.015, "La 5d": 0.04, "La 4f": 0.008}, "conduction": {"O 2s": 0.251, "O 2p": 0.09, "Ga 4s": 0.512, "La 5s": 0.013, "La 6s": 0.073, "La 5d": 0.052, "La 4f": 0.009}}, "gap_eV": {"r²SCAN": 4.358, "HSE06": 5.389, "dielectric-dependent hybrid": 5.776, "that hybrid with spin–orbit coupling": 5.777}, "structure_before_relaxing_A": {"symbols": ["O", "O", "O", "O", "O", "O", "O", "O", "O", "O", "O", "O", "Ga", "Ga", "Ga", "Ga", "La", "La", "La", "La"], "cell": [[5.524, 0.0, 0.0], [0.0, 5.524, 0.0], [0.0, 0.0, 7.777301]], "positions": [[1.2429, 1.5191, -0.194455], [4.0049, 1.2429, 0.194455], [1.5191, 4.2811, -0.194455], [4.2811, 4.0049, 0.194455], [0.276168, 0.0, 1.944325], [2.485832, 2.762, 1.944325], [1.2429, 1.5191, 4.083106], [4.0049, 1.2429, 3.694196], [1.5191, 4.2811, 4.083106], [4.2811, 4.0049, 3.694196], [-0.276168, 0.0, 5.832976], [3.038168, 2.762, 5.832976], [0.0, 0.0, 0.0], [2.762, 2.762, 0.0], [0.0, 0.0, 3.888651], [2.762, 2.762, 3.888651], [2.762, 0.0, 1.944325], [0.0, 2.762, 1.944325], [2.762, 0.0, 5.832976], [0.0, 2.762, 5.832976]]}, "structure_after_relaxing_A": {"symbols": ["O", "O", "O", "O", "O", "O", "O", "O", "O", "O", "O", "O", "Ga", "Ga", "Ga", "Ga", "La", "La", "La", "La"], "cell": [[5.524, 0.0, 0.0], [0.0, 5.524, 0.0], [0.0, 0.0, 7.768151]], "positions": [[1.249102, 1.516124, 7.479342], [4.011102, 1.245876, 0.288809], [1.512898, 4.278124, 7.479342], [4.274898, 4.007876, 0.288809], [0.384251, 0.051706, 1.942038], [2.377749, 2.813706, 1.942038], [1.249102, 1.516124, 4.172884], [4.011102, 1.245876, 3.595267], [1.512898, 4.278124, 4.172884], [4.274898, 4.007876, 3.595267], [5.139749, -0.051706, 5.826113], [3.146251, 2.710294, 5.826113], [0.0, -0.0, 0.0], [2.762, 2.762, 0.0], [0.0, -0.0, 3.884075], [2.762, 2.762, 3.884075], [2.792411, -0.119571, 1.942038], [-0.030411, 2.642429, 1.942038], [2.731589, 0.119571, 5.826113], [0.030411, 2.881571, 5.826113]]}}], "superlattice": {"thicknesses_A": {"K₀.₅Na₀.₅Ta₀.₅Nb₀.₅O₃": 22.0, "LaGaO₃": 25.2}, "atoms_held": [1, 3, 6, 8, 11, 14, 17, 20, 23, 26, 29, 31, 34, 36, 39, 42, 45, 48, 51, 53, 56, 59, 63, 66, 70, 73, 76, 79, 82, 85, 89, 92, 95, 98, 102, 105, 108, 111, 115, 118], "structure_before_relaxing_A": {"symbols": ["O", "O", "O", "O", "O", "O", "O", "O", "O", "O", "O", "O", "O", "O", "O", "O", "O", "O", "O", "O", "O", "O", "O", "O", "O", "O", "O", "O", "O", "O", "O", "O", "O", "Ta", "Ta", "Ta", "Nb", "Nb", "Nb", "Nb", "Nb", "Ta", "Ta", "Ta", "K", "K", "K", "Na", "Na", "Na", "K", "K", "Na", "Na", "Na", "O", "O", "O", "O", "O", "O", "O", "O", "O", "O", "O", "O", "O", "O", "O", "O", "O", "O", "O", "O", "O", "O", "O", "O", "O", "O", "O", "O", "O", "O", "O", "O", "O", "O", "O", "O", "O", "O", "O", "Ga", "Ga", "Ga", "Ga", "Ga", "Ga", "Ga", "Ga", "Ga", "Ga", "Ga", "Ga", "Ga", "La", "La", "La", "La", "La", "La", "La", "La", "La", "La", "La", "La", "La"], "cell": [[5.524, 0.0, 0.0], [0.0, 5.524, 0.0], [-0.000905, 0.003209, 47.21288]], "positions": [[1.216538, 1.547807, 47.212046], [1.217114, 1.545764, 7.986944], [1.216785, 1.546931, 15.974722], [4.007011, 1.247715, 7.988421], [4.006682, 1.248882, 15.976199], [1.515755, 4.280662, 47.212237], [1.516331, 4.278619, 7.987135], [1.516002, 4.279786, 15.974913], [4.306228, 3.980569, 7.988612], [4.305899, 3.981736, 15.97639], [0.000686, 0.000304, 1.99349], [0.000357, 0.001471, 9.981268], [2.8e-05, 0.002638, 17.969046], [2.760813, 2.762241, 2.00041], [2.760484, 2.763408, 9.988188], [2.760155, 2.764575, 17.975966], [1.515399, 1.245818, 3.994517], [1.51507, 1.246985, 11.982295], [1.514741, 1.248152, 19.970073], [4.306558, 1.545341, 3.992927], [4.306229, 1.546508, 11.980705], [4.3059, 1.547675, 19.968483], [1.217113, 3.979825, 3.994851], [1.216784, 3.980992, 11.982629], [1.216455, 3.982159, 19.970407], [4.008272, 4.279349, 3.993261], [4.007943, 4.280516, 11.981039], [4.007614, 4.281683, 19.968817], [5.522985, 0.000862, 5.994287], [5.522656, 0.002029, 13.982065], [2.762858, 2.762926, 5.987368], [2.762529, 2.764093, 13.975146], [2.7622, 2.76526, 21.962924], [0.0, 0.0, 0.0], [5.523671, 0.001167, 7.987778], [5.523342, 0.002334, 15.975556], [2.761671, 2.763167, 7.987778], [2.761342, 2.764334, 15.975556], [5.523835, 0.000583, 3.993889], [5.523506, 0.00175, 11.981667], [5.523177, 0.002917, 19.969445], [2.761835, 2.762583, 3.993889], [2.761506, 2.76375, 11.981667], [2.761177, 2.764917, 19.969445], [2.761806, 0.000174, 1.997016], [2.761477, 0.001341, 9.984794], [2.761148, 0.002508, 17.972572], [0.000623, 2.762361, 1.996955], [0.000294, 2.763528, 9.984733], [-3.5e-05, 2.764695, 17.972511], [2.761865, 0.000992, 5.990762], [2.761536, 0.002159, 13.97854], [5.523048, 2.762805, 5.990823], [5.522719, 2.763972, 13.978601], [5.52239, 2.765139, 21.966379], [1.248197, 1.519333, 23.619618], [1.248197, 1.519333, 31.387769], [1.248197, 1.519333, 39.15592], [4.010197, 1.249085, 24.197236], [4.010197, 1.249085, 31.965387], [4.010197, 1.249085, 39.733538], [4.011102, 1.245876, 0.288809], [1.511993, 4.281333, 23.619618], [1.511993, 4.281333, 31.387769], [1.511993, 4.281333, 39.15592], [4.273993, 4.011085, 24.197236], [4.273993, 4.011085, 31.965387], [4.273993, 4.011085, 39.733538], [4.274898, 4.007876, 0.288809], [0.383346, 0.054915, 25.850465], [0.383346, 0.054915, 33.618616], [0.383346, 0.054915, 41.386767], [2.376844, 2.816915, 25.850465], [2.376844, 2.816915, 33.618616], [2.376844, 2.816915, 41.386767], [1.248197, 1.519333, 28.081311], [1.248197, 1.519333, 35.849462], [1.248197, 1.519333, 43.617613], [4.010197, 1.249085, 27.503694], [4.010197, 1.249085, 35.271845], [4.010197, 1.249085, 43.039996], [1.511993, 4.281333, 28.081311], [1.511993, 4.281333, 35.849462], [1.511993, 4.281333, 43.617613], [4.273993, 4.011085, 27.503694], [4.273993, 4.011085, 35.271845], [4.273993, 4.011085, 43.039996], [5.138844, 5.475503, 21.966389], [5.138844, 5.475503, 29.73454], [5.138844, 5.475503, 37.502691], [5.138844, 5.475503, 45.270842], [3.145346, 2.713503, 29.73454], [3.145346, 2.713503, 37.502691], [3.145346, 2.713503, 45.270842], [5.523095, 0.003209, 23.908427], [5.523095, 0.003209, 31.676578], [5.523095, 0.003209, 39.444729], [2.761095, 2.765209, 23.908427], [2.761095, 2.765209, 31.676578], [2.761095, 2.765209, 39.444729], [2.762, 2.762, 0.0], [5.523095, 0.003209, 27.792502], [5.523095, 0.003209, 35.560653], [5.523095, 0.003209, 43.328804], [2.761095, 2.765209, 27.792502], [2.761095, 2.765209, 35.560653], [2.761095, 2.765209, 43.328804], [2.791506, 5.407638, 25.850465], [2.791506, 5.407638, 33.618616], [2.791506, 5.407638, 41.386767], [5.492684, 2.645638, 25.850465], [5.492684, 2.645638, 33.618616], [5.492684, 2.645638, 41.386767], [2.730684, 0.12278, 21.966389], [2.730684, 0.12278, 29.73454], [2.730684, 0.12278, 37.502691], [2.730684, 0.12278, 45.270842], [0.029506, 2.88478, 29.73454], [0.029506, 2.88478, 37.502691], [0.029506, 2.88478, 45.270842]]}, "structure_after_relaxing_A": {"symbols": ["O", "O", "O", "O", "O", "O", "O", "O", "O", "O", "O", "O", "O", "O", "O", "O", "O", "O", "O", "O", "O", "O", "O", "O", "O", "O", "O", "O", "O", "O", "O", "O", "O", "Ta", "Ta", "Ta", "Nb", "Nb", "Nb", "Nb", "Nb", "Ta", "Ta", "Ta", "K", "K", "K", "Na", "Na", "Na", "K", "K", "Na", "Na", "Na", "O", "O", "O", "O", "O", "O", "O", "O", "O", "O", "O", "O", "O", "O", "O", "O", "O", "O", "O", "O", "O", "O", "O", "O", "O", "O", "O", "O", "O", "O", "O", "O", "O", "O", "O", "O", "O", "O", "O", "Ga", "Ga", "Ga", "Ga", "Ga", "Ga", "Ga", "Ga", "Ga", "Ga", "Ga", "Ga", "Ga", "La", "La", "La", "La", "La", "La", "La", "La", "La", "La", "La", "La", "La"], "cell": [[5.524, 0.0, 0.0], [0.0, 5.524, 0.0], [-0.000905, 0.003209, 47.21288]], "positions": [[1.480207, 1.32787, 46.974314], [1.217114, 1.545764, 7.986944], [1.232846, 1.516088, 15.967589], [4.007011, 1.247715, 7.988421], [4.02627, 1.259036, 16.021825], [1.328014, 4.121385, 46.906068], [1.516331, 4.278619, 7.987135], [1.500657, 4.255306, 15.919288], [4.306228, 3.980569, 7.988612], [4.290687, 3.981554, 15.999863], [0.126106, -0.107624, 2.006828], [0.000357, 0.001471, 9.981268], [0.083787, -0.098882, 17.971386], [2.582182, 2.819857, 2.015873], [2.760484, 2.763408, 9.988188], [2.620994, 2.796445, 17.980598], [1.502511, 1.219755, 4.020718], [1.51507, 1.246985, 11.982295], [1.664074, 1.159941, 20.129167], [4.276367, 1.512605, 3.900025], [4.306229, 1.546508, 11.980705], [4.443495, 1.659202, 19.722473], [1.171586, 3.955823, 4.120579], [1.216784, 3.980992, 11.982629], [1.249822, 3.997912, 20.182837], [4.003003, 4.266235, 3.958612], [4.007943, 4.280516, 11.981039], [3.917369, 4.413769, 19.965113], [5.481827, 0.035776, 6.003161], [5.522656, 0.002029, 13.982065], [2.804462, 2.746818, 5.995465], [2.762529, 2.764093, 13.975146], [3.06786, 2.698953, 21.901953], [-0.013993, 0.03991, 0.114549], [5.523671, 0.001167, 7.987778], [5.527624, 0.008673, 15.974497], [2.761671, 2.763167, 7.987778], [2.757045, 2.779519, 15.975203], [5.525236, 0.029723, 4.055334], [5.523506, 0.00175, 11.981667], [5.529185, -0.028967, 19.985099], [2.728809, 2.802458, 3.932811], [2.761506, 2.76375, 11.981667], [2.840017, 2.712471, 19.978208], [2.785737, 0.056342, 1.966276], [2.761477, 0.001341, 9.984794], [2.766322, 0.007296, 17.942647], [-0.023863, 2.8377, 2.081937], [0.000294, 2.763528, 9.984733], [0.065403, 2.787891, 17.87937], [2.7574, 0.001444, 5.992686], [2.761536, 0.002159, 13.97854], [5.48534, 2.77119, 6.011878], [5.522719, 2.763972, 13.978601], [5.539174, 2.638334, 22.178056], [1.526889, 1.220221, 23.755954], [1.248197, 1.519333, 31.387769], [1.248986, 1.519227, 39.171361], [4.197132, 1.406543, 24.18385], [4.010197, 1.249085, 31.965387], [4.012062, 1.246935, 39.734793], [4.308024, 1.553392, 0.145182], [1.319346, 4.053608, 23.620467], [1.511993, 4.281333, 31.387769], [1.514317, 4.279656, 39.151137], [4.036676, 4.235206, 24.089528], [4.273993, 4.011085, 31.965387], [4.27715, 4.006946, 39.726728], [4.065266, 4.273443, -0.025575], [0.342602, -0.046326, 25.854552], [0.383346, 0.054915, 33.618616], [0.373622, 0.027984, 41.372786], [2.408796, 2.826464, 25.850009], [2.376844, 2.816915, 33.618616], [2.398668, 2.839942, 41.384892], [1.232768, 1.54387, 28.031631], [1.248197, 1.519333, 35.849462], [1.208287, 1.555145, 43.544134], [3.99964, 1.241342, 27.507241], [4.010197, 1.249085, 35.271845], [3.982675, 1.206123, 43.040491], [1.541749, 4.311444, 28.081492], [1.511993, 4.281333, 35.849462], [1.549484, 4.315843, 43.602227], [4.305859, 3.98633, 27.521154], [4.273993, 4.011085, 35.271845], [4.319029, 3.97536, 43.112602], [5.27551, 5.659589, 21.894612], [5.146111, 5.484389, 29.733034], [5.138844, 5.475503, 37.502691], [5.242551, 5.607211, 45.253122], [3.140846, 2.706046, 29.734544], [3.145346, 2.713503, 37.502691], [3.085474, 2.669273, 45.252547], [5.543269, -0.024092, 23.913706], [5.523095, 0.003209, 31.676578], [5.521549, -0.001848, 39.435755], [2.749794, 2.722978, 23.904512], [2.761095, 2.765209, 31.676578], [2.765892, 2.764057, 39.439591], [2.776469, 2.799214, 0.07427], [5.517109, 0.01433, 27.786456], [5.523095, 0.003209, 35.560653], [5.543524, -0.004726, 43.300944], [2.772333, 2.783589, 27.785996], [2.761095, 2.765209, 35.560653], [2.752757, 2.749035, 43.329899], [2.765428, 5.486128, 25.862736], [2.791506, 5.407638, 33.618616], [2.789764, 5.394208, 41.374946], [5.508088, 2.733962, 25.790503], [5.492684, 2.645638, 33.618616], [5.498832, 2.63548, 41.384192], [2.756767, -0.104676, 22.181961], [2.733086, 0.135264, 29.734311], [2.730684, 0.12278, 37.502691], [2.770438, 0.061741, 45.247162], [0.03318, 2.892176, 29.713244], [0.029506, 2.88478, 37.502691], [-0.009083, 2.802483, 45.266202]]}}, "run_times": ["r²SCAN relaxation of a strained layer in the DFT code, 4 runs (20 atoms): 45 to 95 s each on 16 vCPUs (AMD EPYC, Intel Xeon).", "r²SCAN bands and permittivity of a strained layer in the DFT code, 2 runs (20 atoms): 71 to 72 s each on 16 vCPUs (AMD EPYC).", "r²SCAN, HSE06, dielectric-dependent hybrid and spin–orbit levels of a strained layer in the DFT code, 2 runs (20 atoms): 107 to 115 s each on 16 vCPUs (AMD EPYC).", "r²SCAN relaxation of the superlattice (120 atoms): 576 s on 16 vCPUs (Intel Xeon)."]}